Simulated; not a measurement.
{"formula": "MnAsO2", "space_group": "P-1", "property": "plasma frequency and Fermi velocity", "method": {"name": "r²SCAN+U (U = 1.7 eV on Mn)", "program": "The DFT code and BoltzTraP2 26.3.1", "known_error": "In our tests on 28 metals, its plasma frequencies missed the measured ones by 13% in the median and were mostly too high, most of all in the magnets Fe and FeSn, at 1.7 and 2.6 times the measured."}, "notes": ["BoltzTraP2 interpolated the bands from 2942 irreducible k-points. The sums over the Fermi surface are at 300 K, without spin–orbit coupling. The plasma frequency is Drude's, unscreened. All electrons are taken to have one mean free path λ, which isn't calculated. Correlations that make electrons heavier are left out.", "These figures depend on the U, and this method can leave a real Mott insulator metallic.", "These are the figures of the magnetic order that is given, and can change much with that order.", "The remaining notes are on the crystal's structure and ground state.", "The crystal's structure is within 0.1 Å of space group C2/m.", "r²SCAN+U can choose the wrong magnetic order, or give one to a crystal that really has none.", "With a U, an order of the d orbitals can distort a crystal far more than it really does."], "caution": "The crystal's structure or ground state is in some doubt; see the notes after the results.", "values": {"plasma_frequency_eV": 5.02, "rms_fermi_velocity_1e5_m_per_s": 6.48, "resistivity_times_mean_free_path_1e-16_ohm_m2": 14.9, "lowest_plasma_frequency_eV": 1.95, "highest_plasma_frequency_eV": 6.14, "resistivity_times_mean_free_path_along_best_axis_1e-16_ohm_m2": 9.83, "resistivity_times_mean_free_path_along_worst_axis_1e-16_ohm_m2": 54.1}, "structure": {"cell": {"a": 2.889, "b": 3.105, "c": 6.445, "alpha": 101.68, "beta": 90.22, "gamma": 117.28}, "sites": [["Mn", "1a", 0, 0, 0], ["As", "1f", 0.5, 0, 0.5], ["O", "2i", 0.4045, 0.8104, 0.1693]], "relaxed_in": "r²SCAN+U (U = 1.7 eV on Mn)", "starting_structure": "a calculated one from the Alexandria database"}, "ground_state": {"method": "r²SCAN+U", "program": "dft", "energy_above_hull_meV_per_atom": 245, "magnetic_order": "antiferromagnetic", "kind_of_order_is_decided_in_this_method": false}, "notes_on_the_results": {"notes": ["The plasma frequency is 6.14 eV at 20° from the normal to the ac plane, 5.85 at 13° from a and 1.95 at 2° from the normal to the ab plane, with a root mean square of 5.02. On their own k-mesh, these sums have 0.29 states per eV and atom at the Fermi level.", "The resistivity times λ is 9.83 × 10⁻¹⁶ Ω m² at 6° from a, 12.2 at 18° from the normal to the ac plane and 54.1 at 4° from the normal to the ab plane, with a harmonic mean of 14.9.", "The remaining notes are on the crystal's structure and ground state.", "The crystal's relaxation began in space group R-3m with 4 atoms in the primitive cell, and didn't keep that symmetry.", "The crystal comes out as a metal with its U, which suits insulators: a U favours moments, and an order of charges or orbitals that would open a gap can be missed."]}, "run_times": {"this_property": ["r²SCAN+U single point with band energies, 8 runs (8 atoms, 3,136 k-points, spin-polarised): from 52 s (bands at 526 k-points) to 77 s (bands at 525 k-points) on 16 vCPUs (AMD EPYC), summing to 8.5 min.", "BoltzTraP2, band interpolation and Boltzmann transport, 3 runs (8 atoms, 10 bands): from 16 s (391 irreducible k-points) to 69 s (2,942 irreducible k-points) on 4 vCPUs (AMD EPYC), summing to 1.8 min.", "Together these used 2.4 vCPU-hours."]}}